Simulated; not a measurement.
{"formula": "TbTl", "space_group": "Pm-3m", "property": "plasma frequency and Fermi velocity", "method": {"name": "r²SCAN", "program": "Our DFT code and BoltzTraP2 26.3.1", "known_error": "In our tests on 28 metals, its plasma frequencies missed the measured ones by 13% in the median and were mostly too high, most of all in the magnets Fe and FeSn, at 1.7 and 2.6 times the measured."}, "notes": ["BoltzTraP2 interpolated the bands from 140 irreducible k-points. The sums over the Fermi surface are at 300 K, without spin–orbit coupling. The plasma frequency is Drude's, unscreened. All electrons are taken to have one mean free path λ, which isn't calculated. Correlations that make electrons heavier are left out.", "The remaining notes are on the crystal's structure and ground state.", "A real form can lie above another if it is made at high pressure or temperature. DFT can also misrank two forms, as r²SCAN puts rutile above anatase, and hcp Co above bcc.", "Tb is calculated as trivalent, with its 4f electrons held in the core, so their moment and levels are left out. Its PAW file is pslibrary's, regenerated with an added f projector that was set by agreement with VASP.", "The ground state's values with spin–orbit coupling are our DFT code's without it, plus the changes that VASP finds in r²SCAN, since our DFT code can't add it with our PAW files that hold 4f electrons in the core."], "values": {"plasma_frequency_eV": 4.28, "rms_fermi_velocity_1e5_m_per_s": 5.2, "resistivity_times_mean_free_path_1e-16_ohm_m2": 19.6}, "structure": {"cell": {"a": 3.78}, "sites": [["Tb", "1a", 0, 0, 0], ["Tl", "1b", 0.5, 0.5, 0.5]], "relaxed_in": "r²SCAN", "starting_structure": "a measured one from the Crystallography Open Database"}, "ground_state": {"method": "r²SCAN", "program": "our DFT code", "energy_above_hull_meV_per_atom": 13, "magnetic_order_without_4f_moments": "none"}, "notes_on_the_results": {"notes": ["On their own k-mesh, these sums have 0.70 states per eV and atom at the Fermi level.", "The remaining notes are on the crystal's structure and ground state.", "The crystal lies 13 meV per atom above another structure of this formula, one built by analogy with a form of TbGa, in space group Cmcm."]}, "run_times": {"this_property": ["Our DFT code, r²SCAN single point with band energies, 3 runs (2 atoms, 864 k-points): from 6 s (bands at 60 k-points) to 7 s (bands at 320 k-points) on 4 vCPUs (AMD EPYC), summing to 20 s.", "BoltzTraP2, band interpolation and Boltzmann transport, 2 runs (2 atoms, 3 bands): 10 s (60 irreducible k-points) and 10 s (140 irreducible k-points) on 4 vCPUs (Intel Xeon).", "Together these used 2.7 vCPU-minutes."]}}